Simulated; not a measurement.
{"title": "A matched pair for the selective deposition of Ru: Ru(dmbd)(CO)₃, with no inhibitor, on Ru(0001) and on ZnO", "precursor": "Ru(dmbd)(CO)₃ [tricarbonyl(2,3-dimethylbutadiene)ruthenium]", "co-reactant": "H₂ [hydrogen]", "series": ["Selective deposition: each precursor, with no inhibitor, on two surfaces. The first is bare Ru(0001), and the second is hydroxylated wurtzite ZnO(0001), with 5.6 bridging OH per nm²", "Selective deposition: Ru(dmbd)(CO)₃ [tricarbonyl(2,3-dimethylbutadiene)ruthenium], with no inhibitor, on two surfaces. The first is bare Ru(0001), and the second is each member in turn"], "method": "Plane-wave PAW DFT, on periodic slabs. Learned potentials quenched any glass and proposed the poses and paths, and r²SCAN+rVV10 refined the lowest, so it gives the structures, bond lengths and charges. The other functionals' energies are single points on those structures, with hybrids only where the slab has a gap. A lower pose or path may exist, and only a few sorts of first reaction were searched.", "known_errors": "Such calculations failed our test of whether they predict a measured selectivity. A kinetic rule, which we fixed beforehand, turned their energies into a call of growth on one surface, on the other, or with no selectivity. It was right for 22 of 50 published cases (44%), where always saying “no selectivity” is right for 25. Of the 25 selective cases it got 6 and had 3 backwards, and it called 9 of the other 25 selective. Where all the functionals agreed it was right for 19 of 38. On 24 further cases it got 11, as does that same guess. This tests the slabs, the energies and that rule together, and says nothing of any one energy's accuracy. The simpler comparisons of rates that are given here weren't tested themselves, and neither they nor the methods' agreement should be read as a forecast of whether or where a film grows. Each surface is one small, ideal patch, which is taken to stay as it is. A rate is that of the most reactive site that was found, however scarce, so a face with few such sites can seem as reactive as one with many. Steps, grain boundaries, dirt, later reactions, the precursor's decomposition in the gas and the growth of nuclei are left out, so a ratio of first steps' rates isn't a film's selectivity. This method's transition states missed our check against measurements: r²SCAN+rVV10 put 18 of 19, mostly of small molecules on silicon and metals, lower against the gas than experiments do, and was off by 0.38 eV on average (76% of their mean size, or 3.7 decades in a rate at 250 °C), and rev-vdW-DF2 by 0.30 eV (59%). A second check judged r²SCAN+rVV10's mean errors by pass marks that we fixed beforehand. Its measurements are mostly of small molecules, and its desorptions mostly of weakly bound ones, near 200 K. The 55 free-energy barriers to desorption from metals were 22% off, mostly too high, which passes, but is no better than guessing one value for all (rev-vdW-DF2 was 30% off, mostly too low, and misses). Without Au and Ag r²SCAN+rVV10's error is 32%, which would miss. The 31 on bare oxides and graphite were 18% off, which passes (rev-vdW-DF2 was 29% off, and misses). The 20 prefactors of desorption were 1.5 decades off, mostly too high, which only just passes, but is no better than guessing one value for all. The 16 free-energy barriers to a first reaction on metals were 26% off, mostly too low, which misses (rev-vdW-DF2 was 26% off, mostly too low, and misses). The 14 free-energy barriers to a layer's decomposition on metals were 51% off, mostly too high, which misses, and is no better than guessing one value for all (rev-vdW-DF2 was 50% off, and misses). The worst was four times too high, in a perfect layer that left its fragments no free site, and 3 more layers gave no value. The 10 chances that a precursor reacts at a collision were 4.2 decades off, too high in 8, which misses, and is no better than guessing one value for all (rev-vdW-DF2 was 4.0 decades off, too high in 8, and misses). About half of those references are our estimates from the dose that saturates a face, whereas the calculation is for its best site. The 12 chances that H₂ or CH₄ reacts at a collision with a metal were 1.6 decades off, too high in 12, which passes (rev-vdW-DF2 was 1.0 decades off, too high in 10, and passes). The 43 full layers' densities were 27% off, which misses. On metals the outcome was right for 42 of 43 molecules that react on heating, and 18 of 27 that leave whole, which misses. Another 5 of its slowest cases hadn't ended. No rate was checked for a precursor of Mo, Ru or Hf, on a native oxide, or for any precursor on a layer.", "definitions": "Energies are electronic ones, in eV, with no zero-point term. A binding energy, a top and a reaction energy count from the surface and the molecule apart, and are negative where they lie lower. A reaction's top is its highest saddle, or what stands in for one, and its products may lie higher still. Its barrier is that top above the whole molecule's bound state, as it's given. No barrier was searched between that state and the gas or a path's start, so the desorption barrier is taken as the binding's size. A reaction's values are those of the site where its path was followed, and its product may lie lower at another. A table of the fastest reaction's rates takes each method's own fastest at each temperature. A star marks what is bound to the surface, and ·H a molecule or ligand that has taken up a hydrogen.", "rates": {"about": "Rates are by transition-state theory, from each named method's energies on r²SCAN+rVV10's structures, with a value for each temperature. The spread is the range of the methods' logarithms. rev-vdW-DF2 and optB88-vdW are close kin, so their agreement shows little. Gases are ideal, with their translation, rigid rotation, symmetry number and spin. Calculated vibrations are r²SCAN+rVV10's harmonic ones, of the whole molecule and of the surface's light atoms that it engages. A small imaginary one counts as real, and any under 50 cm⁻¹ is raised to that. Estimated vibrations come from a rule of ours, which turns a gas's rigid motions into soft vibrations and is fitted to calculated ones, so their prefactors are only typical ones. On 919 calculated states, most of them outside that fit, it misses the free energy's thermal part by 12% on average (about 13-fold in a rate at 280 °C), and by far more with bulky ligands, so it's shifted to match a like calculated state where there is one. Every site is taken to cover 0.2 nm², to match the calculated one, to ignore its neighbours and to trap each molecule that strikes it while it's empty. Desorption follows from that by detailed balance. “At once” marks a constant over kT/h, about 10¹³ s⁻¹, where this theory fails and no spread is given. A reaction's rate is how fast an unreacted site is converted for good, if that were its only reaction. A product can fall back until its by-product leaves, or until a further step uses it up, which is assumed to take a second. Only the time that a site spends unreacted is counted, so a rate can exceed that step's. A reaction with no barrier, whose product lies below the bound molecule, is taken straight from the gas, with no wait as that molecule, so its rate is an upper limit. An H atom that splits off an arriving molecule on a metal is assumed not to return. The rate includes the wait for a molecule, so it can't exceed the collisions, and methods that all reach that limit may still differ on the barrier. Tunnelling, other conformers and a weakly bound molecule's free gliding are left out, so the spread isn't the whole error. These are single steps on an ideal face, and not rates of growth.", "celsius": [150, 250, 350], "pressures_Pa": {"precursor": 10, "co-reactant": 100}}, "surfaces": {"Ru(0001)": {"is": "bare Ru(0001)", "work_function_eV": {"r²SCAN+rVV10": 5.15}}, "ZnO": {"is": "hydroxylated wurtzite ZnO(0001), with 5.6 bridging OH per nm²", "note": "The slab is undoped, so the field of the crystal's spontaneous polarisation isn't screened by carriers.", "slab's_band_edges_from_the_vacuum_eV": {"r²SCAN+rVV10": {"highest_filled": -4.23, "lowest_empty": -2.67}, "HSE06-D3(BJ)": {"highest_filled": -4.99, "lowest_empty": -2.13}}}}, "precursor_on_the_clean_surfaces": {"Ru(0001)": {"cell": "1.01 nm², 64 atoms before the gas, 3×3 k-points and 540 eV", "whole_molecule": {"held_by": "9 bonds between its C and the face's Ru, 3 bonds between its O and the face's Ru and 3 bonds between its Ru and the face's Ru", "shortest_distances_Å": {"its C to the face's Ru": 2.13, "its O to the face's Ru": 2.13, "its Ru to the face's Ru": 2.76}, "its_most_stretched_bond": "C–O, by 9%", "bader_charge_of_the_bound_molecule_e": -1.48, "binding_energy_eV": {"r²SCAN+rVV10": -4.14, "rev-vdW-DF2": -3.49, "optB88-vdW": -3.22, "spread": "0.92 eV (22%)"}, "vibrations": "calculated", "desorption": {"log10_prefactor_per_second_at_250_C": 20.8, "log10_rate_constant_per_second": {"r²SCAN+rVV10": [-28.4, -19.0, -12.6], "rev-vdW-DF2": [-20.7, -12.7, -7.4], "optB88-vdW": [-17.4, -10.1, -5.1], "spread": [11.0, 8.9, 7.5]}}}, "fastest_reaction_by_r²SCAN+rVV10_at_250_C": {"equation": "Ru(dmbd)(CO)₃ → Ru(dmbd)(CO)₂* + CO*", "doubts": ["Some of these results are doubtful; see the notes after them."], "sort": "scission of its Ru–CO bond", "bader_charge_of_the_gas's_atoms_at_its_end_e": -1.04, "reaction_energy_eV": {"r²SCAN+rVV10": -4.6, "rev-vdW-DF2": -3.95, "optB88-vdW": -3.8, "spread": "0.80 eV (17%)"}, "vibrations": "calculated", "notes_on_the_results": {"doubts": ["No barrier was found on the path to its product, so its rate is an upper limit.", "Its reaction energy is that of a lower form of the product, to which no way was calculated."]}}, "log10_rate_of_the_fastest_reaction_per_site_per_second": {"r²SCAN+rVV10": [4.2, 4.1, 4.1], "rev-vdW-DF2": [4.2, 4.1, 4.1], "optB88-vdW": [4.2, 4.1, 4.1], "spread": [0.0, 0.0, 0.0]}, "other_reactions": [{"equation": "Ru(dmbd)(CO)₃ → C₉H₉O₃Ru* + H*, by C–H scission", "doubts": ["Some of these results are doubtful; see the notes after them."], "r²SCAN+rVV10": {"top_eV": -3.85, "reaction_energy_eV": -4.82}, "notes_on_the_results": {"doubts": ["In its product's settled form a further bond (Ru–C) is 43% longer than in the gas, and so has all but parted.", "Its reaction energy is that of a lower form of the product, to which no way was calculated."]}}]}, "ZnO": {"cell": "1.08 nm², 114 atoms before the gas, 1×1 k-points and 540 eV", "doubts": ["Some of these results are doubtful; see the notes after them."], "whole_molecule": {"held_by": "no bond or hydrogen bond, going by distances", "shortest_distances_Å": {"its H to the face's Zn": 2.58}, "bader_charge_of_the_bound_molecule_e": -0.04, "binding_energy_eV": {"r²SCAN+rVV10": -0.85, "rev-vdW-DF2": -0.61, "optB88-vdW": -0.86, "HSE06-D3(BJ)": -0.87, "ωB97M-V": -0.84, "spread": "0.26 eV (31%)"}, "vibrations": "calculated", "desorption": {"log10_prefactor_per_second_at_250_C": 17.9, "log10_rate_constant_per_second": {"r²SCAN+rVV10": [9.0, 10.8, 11.9], "rev-vdW-DF2": [11.9, "at once", "at once"], "optB88-vdW": [8.9, 10.6, 11.8], "HSE06-D3(BJ)": [8.8, 10.6, 11.8], "ωB97M-V": [9.1, 10.8, 11.9], "spread": [3.1, null, null]}}}, "fastest_reaction_by_r²SCAN+rVV10_at_250_C": {"equation": "Ru(dmbd)(CO)₃ → RuC₉H₁₀O₃*, with new covalent bonds, and then H₂O leaves to the gas, having formed from the face's own OH groups", "doubts": ["Some of these results are doubtful; see the notes after them."], "sort": "a reaction in which the face's O–H bond parts", "lengths_at_its_top_Å": {"O–H, parting": 0.98, "C–O, forming": 1.96}, "barrier_eV": {"r²SCAN+rVV10": 0.55, "rev-vdW-DF2": 0.56, "optB88-vdW": 0.57, "HSE06-D3(BJ)": 0.63, "spread": "0.08 eV (15%)"}, "top_eV": {"r²SCAN+rVV10": -0.3, "rev-vdW-DF2": -0.05, "optB88-vdW": -0.29, "HSE06-D3(BJ)": -0.24, "spread": "0.25 eV (83%)"}, "reaction_energy_with_the_by_product_in_the_gas_eV": {"r²SCAN+rVV10": -0.34, "rev-vdW-DF2": -0.1, "optB88-vdW": -0.22, "HSE06-D3(BJ)": -0.45, "spread": "0.35 eV (103%)"}, "desorption_barrier_of_the_by_product_eV": {"r²SCAN+rVV10": 1.25, "rev-vdW-DF2": 1.12, "optB88-vdW": 1.17, "HSE06-D3(BJ)": 1.23, "spread": "0.13 eV (10%)"}, "vibrations": "calculated", "log10_prefactor_per_second_at_250_C": 11.8, "notes_on_the_results": {"doubts": ["Its by-product was taken away and the rest relaxed. A short scan of any bond that held it met nothing harder than the reaction itself, but no saddle was searched for, so the rate is an upper limit."]}}, "log10_rate_of_the_fastest_reaction_per_site_per_second": {"r²SCAN+rVV10": [0.5, 0.0, -0.4], "rev-vdW-DF2": [-2.4, -2.4, -2.4], "optB88-vdW": [0.4, -0.1, -0.4], "HSE06-D3(BJ)": [-0.2, -0.6, -0.9], "spread": [2.9, 2.4, 2.0]}, "other_reactions": [{"equation": "Ru(dmbd)(CO)₃ → RuC₉H₁₀O₃*, with new covalent bonds", "no_result": "DFT followed it, but its top, its product or its rate was unsound, so its values are left out. As calculated it wasn't clearly faster than those that are given, though it might be."}, {"equation": "Ru(dmbd)(CO)₃ → Ru(dmbd)(CO)₂* + CO", "r²SCAN+rVV10": {"top_eV": 0.48, "reaction_energy_with_the_by_product_in_the_gas_eV": 0.26}}, {"equation": "O–H* + Ru(dmbd)(CO)₃ → O–Ru(CO)₃(dmbd·H)*", "doubts": ["Some of these results are doubtful; see the notes after them."], "r²SCAN+rVV10": {"top_eV": 0.33, "reaction_energy_eV": -0.98}, "notes_on_the_results": {"doubts": ["At 250 °C its product mostly falls back.", "Its saddle is DFT's version of a proposed path's top, and wasn't joined to the reactants and the product, so a higher one may lie on the way.", "Its reaction energy is that of a lower form of the product, to which no way was calculated."]}}], "notes_on_the_results": {"doubts": ["D3's coefficients for Ru switch near these structures, by a step of about 0.11 eV for each such atom, so HSE06-D3(BJ)'s values are less sure."]}}}, "co_reactant_on_the_clean_surface": {"Ru(0001)": {"cell": "1.01 nm², 64 atoms before the gas, 3×3 k-points and 510 eV", "doubts": ["Some of these results are doubtful; see the notes after them."], "whole_molecule": {"held_by": "2 bonds between its H and the face's Ru", "shortest_distances_Å": {"its H to the face's Ru": 1.7}, "its_most_stretched_bond": "H–H, by 28%", "bader_charge_of_the_bound_molecule_e": -0.07, "binding_energy_eV": {"r²SCAN+rVV10": -0.68, "rev-vdW-DF2": -0.51, "optB88-vdW": -0.43, "spread": "0.25 eV (37%)"}, "vibrations": "calculated", "desorption": {"log10_prefactor_per_second_at_250_C": 14.7, "log10_rate_constant_per_second": {"r²SCAN+rVV10": [7.1, 8.5, 9.5], "rev-vdW-DF2": [9.1, 10.2, 10.9], "optB88-vdW": [10.1, 11.0, 11.6], "spread": [3.0, 2.5, 2.1]}}}, "fastest_reaction_by_r²SCAN+rVV10_at_250_C": {"equation": "H₂ → H* + H*", "doubts": ["Some of these results are doubtful; see the notes after them."], "sort": "scission of its H–H bond", "lengths_at_its_top_Å": {"H–H, parting": 1.17}, "bader_charge_of_the_gas's_atoms_at_its_end_e": -0.56, "barrier_eV": {"r²SCAN+rVV10": 0.02, "rev-vdW-DF2": 0.03, "optB88-vdW": 0.04, "spread": "0.02 eV"}, "top_eV": {"r²SCAN+rVV10": -0.66, "rev-vdW-DF2": -0.48, "optB88-vdW": -0.38, "spread": "0.28 eV (42%)"}, "reaction_energy_eV": {"r²SCAN+rVV10": -1.38, "rev-vdW-DF2": -1.17, "optB88-vdW": -1.04, "spread": "0.34 eV (25%)"}, "vibrations": "calculated", "notes_on_the_results": {"doubts": ["By r²SCAN+rVV10 at 250 °C its H could return within a second, so its rate holds only if that H is carried off."]}}, "log10_rate_of_the_fastest_reaction_per_site_per_second": {"r²SCAN+rVV10": [6.3, 6.2, 6.2], "rev-vdW-DF2": [6.3, 6.2, 6.2], "optB88-vdW": [6.3, 6.2, 6.2], "spread": [0.0, 0.0, 0.0]}, "notes_on_the_results": {"doubts": ["The bound molecule has a bond far longer than in the gas (H–H, by 28%), so it's only loosely called whole."]}}}}